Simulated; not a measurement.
{"formula": "RbBi3S5", "space_group": "Pnma", "property": "relaxed structure and formation energy", "method": {"name": "r²SCAN+rVV10", "program": "dft"}, "notes": ["A learned potential took the relaxation's first steps, and DFT finished it. No distortion of lower symmetry was looked for, except any that an order of spins or orbitals brings, so the crystal may be unstable against one.", "The values with spin–orbit coupling rest on a further run, with no atom moved. All the others leave it out. In our tests on four compounds of Pb, formation energies lay 0.12 eV per atom below measured enthalpies on average without the coupling, and 0.03 below with it.", "The hull is built from a list of measured and predicted phases of these elements, in the same method. Most of those were relaxed by a learned potential and then loosely by DFT, which in a few left the potential's cell as it was.", "Without spin–orbit coupling, which lowers free atoms of Tl, Pb, Bi and Po, the cohesive energy is too high.", "A label such as Bi1 counts that element's sites, in the structure's order.", "The formation energy is relative to bcc Rb, rhombohedral Bi and orthorhombic S₈.", "Without spin–orbit coupling, the gap in r²SCAN+rVV10 of a compound of Pb, Bi or Po can be far wider than the real one, as it is in PbTe and Bi₂Te₃.", "With spin–orbit coupling a gap in r²SCAN+rVV10 is usually too narrow, so it needn't be nearer the real one than the gap without."], "caution": "Some of these results are doubtful; see the notes after them.", "structure": {"cell": {"a": 11.758, "b": 4.063, "c": 21.107}, "sites": [["Rb", "4c", 0.0036, 0.25, 0.1083], ["Bi", "4c", 0.1317, 0.25, 0.6434], ["Bi", "4c", 0.1492, 0.25, 0.307], ["Bi", "4c", 0.324, 0.25, 0.9739], ["S", "4c", 0.0148, 0.25, 0.4191], ["S", "4c", 0.2151, 0.25, 0.8663], ["S", "4c", 0.2418, 0.25, 0.1875], ["S", "4c", 0.2996, 0.25, 0.5257], ["S", "4c", 0.4902, 0.25, 0.759]], "relaxed_in": "r²SCAN+rVV10", "before_relaxation": {"source": "a calculated one from the Materials Cloud three-dimensional crystals database, as copied in the data set Massive Atomic Diversity", "space_group": "Pnma", "cell": {"a": 11.695, "b": 4.045, "c": 21.087}, "sites": [["Rb", "4c", 0.0018, 0.25, 0.1089], ["Bi", "4c", 0.1337, 0.25, 0.6431], ["Bi", "4c", 0.1488, 0.25, 0.3072], ["Bi", "4c", 0.3291, 0.25, 0.9739], ["S", "4c", 0.0118, 0.25, 0.4195], ["S", "4c", 0.2155, 0.25, 0.8669], ["S", "4c", 0.2385, 0.25, 0.1875], ["S", "4c", 0.2931, 0.25, 0.5278], ["S", "4c", 0.4893, 0.25, 0.7592]]}}, "values": {"formation_energy_eV_per_atom": -0.676, "energy_above_hull_meV_per_atom": 0, "cohesive_energy_eV_per_atom": 3.33, "band_gap_eV": 1.7, "gap_is_direct": true, "least_direct_gap_eV": 1.7, "density_g_per_cm3": 5.75, "volume_Å3_per_atom": 28.01, "magnetic_order": "none", "formation_energy_with_spin_orbit_eV_per_atom": -0.568, "band_gap_with_spin_orbit_eV": 1.33, "least_direct_gap_with_spin_orbit_eV": 1.36, "dimensions_of_bonding": 3, "is_polar": false, "nearest_neighbours_Å": {"Bi–S": 2.61, "Rb–S": 3.26}, "neighbours": {"Rb": "8 S at 3.26 to 3.78 Å", "Bi1 and Bi3": "6 S at 2.61 to 3.18 Å", "Bi2": "6 S at 2.75 to 2.87 Å [BiS₆ octahedron, angles 84 to 100°]", "S1": "6 Bi at 2.84 to 3.18 Å", "S2": "3 Bi (1 at 2.61 and 2 at 2.87 Å) and 2 Rb at 3.32 Å", "S3": "3 Bi (2 at 2.68 and 1 at 2.75 Å) and 1 Rb at 3.26 Å", "S4": "3 Bi (2 at 2.73 and 1 at 3.17 Å, the nearest two 96° apart) and 3 Rb (2 at 3.54 and 1 at 3.71 Å)", "S5": "3 Bi (1 at 2.65 and 2 at 2.80 Å) and 2 Rb at 3.78 Å"}, "lowest_mixture_of_other_formulas": [{"formula": "Rb2Bi8S13", "space_group": "C2/m", "share_of_atoms": 0.852, "formation_energy_eV_per_atom": -0.631, "structure_is_by_analogy": true}, {"formula": "RbBiS2", "space_group": "R-3m", "share_of_atoms": 0.148, "formation_energy_eV_per_atom": -0.934, "structure_is_from": "the Materials Project"}], "energy_above_that_mixture_meV_per_atom": -1}, "measured": ["Measured on RbBi3S5 (Pnnm): volume 27.56 Å³/atom (diffraction)."], "notes_on_the_results": {"notes": ["Through its 6 S, Bi1 shares edges with 7 Bi, and corners with 4 Bi (Bi–S–Bi 123 to 176°). Through its 6 S, Bi2 shares edges with 6 Bi, and corners with 3 Bi (Bi–S–Bi 123 to 169°). Through its 6 S, Bi3 shares edges with 9 Bi, and corners with 3 Bi (Bi–S–Bi 169 to 176°). That count leaves out Rb.", "Another structure of this formula, one built by analogy with a form of RbBi₃Se₅, in space group C2/m, lies 1 meV per atom below the crystal, which counts as a tie, and has nearly the same volume.", "No moments survive from a start with parallel spins.", "The band gap is direct, at Γ. The conduction bands are as low at a point near k = (0.22, 0, 0), to within 0.01 eV. Here k is in the reciprocal axes of the conventional cell.", "Its band edges weren't searched for again with spin–orbit coupling, so its gap with that may be too wide."], "on_the_method": {"known_error": "On compounds with a large volume per atom in our tests, it missed measured formation enthalpies by 0.06 eV per atom and volumes by 1.7% on average. Its competing phases and elements may have used any of our builds. Put on one zero, their energies agreed within 0.13 meV per atom in nine of ten, but about one magnetic run in fifty ended in another state."}}, "run_times": {"relaxation_and_ground_state": ["The learned potential PET-MAD, first guess at the structure, which DFT may not use (36 atoms): 15 s on 4 vCPUs (AMD EPYC).", "r²SCAN+rVV10 single point, 2 runs (36 atoms): 14 s (10 k-points, spin-polarised) and 17 s (40 k-points) on 16 vCPUs (AMD EPYC).", "r²SCAN+rVV10 single point (36 atoms, 8 k-points): 20 s on 4 vCPUs (AMD EPYC).", "r²SCAN+rVV10 relaxation (36 atoms, 10 k-points, 6 steps): 21 s on 16 vCPUs (AMD EPYC).", "r²SCAN+rVV10 single point with band energies, 4 runs (36 atoms, 10 k-points): from 9 s (bands at 5 k-points) to 27 s (bands at 33 k-points) on 16 vCPUs (AMD EPYC), summing to 68 s.", "r²SCAN+rVV10+SOC single point with band energies (36 atoms, 8 k-points, bands at 13 k-points): 45 s on 16 vCPUs (AMD EPYC).", "Together these used 46 vCPU-minutes."]}}